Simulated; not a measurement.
{"formula": "AgCdAlTe3", "space_group": "Cm", "property": "piezoelectric response", "method": {"name": "r²SCAN+rVV10, from the Berry phases and stresses of strained cells, the Born charges and the vibrations at Γ, at 0 K, with the response to a field in r²SCAN", "program": "dft", "known_error": "In our tests of r²SCAN on three crystals like wurtzite, d₃₃ was 2 to 20% from the measured one, and a soft crystal's coefficients, or those whose electrons' and atoms' parts largely cancel, can be much further off."}, "notes": ["The coefficients are the independent ones of one domain, in Voigt's notation, with x along a and y in the plane of a and b. e is for a held strain, and d for a free crystal.", "The values leave out spin–orbit coupling.", "The remaining notes are on the crystal's structure and ground state.", "r²SCAN+rVV10 puts Cu's and Ag's filled d levels too high, so such a compound's gap is typically 0.6 to 1.1 eV too narrow, and can close."], "caution": "Some of these results are doubtful; see the notes after them.", "structure": {"cell": {"a": 14.828, "b": 4.427, "c": 6.434, "beta": 115.74}, "sites": [["Ag", "2a", 0, 0, 0], ["Cd", "2a", 0.3283, 0, 0.3257], ["Al", "2a", 0.6595, 0, 0.6421], ["Te", "2a", 0.1602, 0, 0.8833], ["Te", "2a", 0.5014, 0, 0.2558], ["Te", "2a", 0.8242, 0, 0.5899]], "relaxed_in": "r²SCAN+rVV10", "starting_structure": "a calculated one, made by putting other elements into a structure from the Materials Project or the Crystallography Open Database and relaxing it with the learned potential PET-OMat"}, "values": {"largest_longitudinal_e_C_per_m2": 0.18, "largest_longitudinal_d_pC_per_N": 3.9, "largest_shear_d_pC_per_N": 5.7, "size_of_hydrostatic_d_pC_per_N": 0.3, "largest_longitudinal_g_mV_m_per_N": 43.7, "largest_thickness_coupling_k2_percent": 0.5, "largest_shear_thickness_coupling_k2_percent": 0.8, "largest_clamped_film_e31f_C_per_m2": 0.14, "largest_harvesting_figure_GPa": 0.2, "e_C_per_m2": {"e11": 0.17, "e12": -0.06, "e13": -0.05, "e15": -0.04, "e24": 0.0, "e26": -0.04, "e31": -0.03, "e32": 0.07, "e33": -0.04, "e35": -0.07}, "d_pC_per_N": {"d11": 3.7, "d12": -1.8, "d13": -1.6, "d15": -1.8, "d24": -1.1, "d26": -4.4, "d31": -0.7, "d32": 1.5, "d33": -0.7, "d35": -3.5}, "elastic_constants_GPa": {"C11": 75.4, "C12": 31.0, "C13": 36.5, "C22": 69.1, "C23": 37.4, "C33": 67.3, "C44": 17.7, "C55": 16.7, "C66": 10.6, "C15": -2.1, "C25": -4.9, "C35": 6.3, "C46": -4.8}}, "ground_state": {"method": "r²SCAN+rVV10", "program": "dft", "energy_above_hull_meV_per_atom": 20, "magnetic_order": "none"}, "notes_on_the_results": {"notes": ["The longitudinal e is largest in size along (x, y, z) = (−0.99, 0.00, 0.11), at −0.18 C/m². Of that, +0.60 comes from the electrons with the atoms held, and −0.78 from the atoms' shifts.", "A plate's most nearly longitudinal thickness vibration has a coupling k² of up to 0.5%, with the plate's normal along (x, y, z) = (−0.99, 0.00, 0.10). Along it, the static permittivity with the cell held is 9.9, and the stiffness against stretching is 76 GPa. A shear thickness vibration's k² is up to 0.8%, with the normal along (x, y, z) = (0.88, 0.00, 0.48). Its motion is along (x, y, z) = (−0.49, 0.00, 0.87), with an e of 0.12 C/m² in size and a stiffness at zero field of 21.0 GPa. The static permittivity along that normal is 10.0.", "In a film that its substrate holds in the plane, the transverse coefficient e₃₁,f, which is the charge on its faces for a stretch in the plane, is up to 0.14 C/m² in size, with the film's normal along (x, y, z) = (−0.99, 0.00, 0.11). With that normal, e₃₁,f is +0.14 C/m² for a stretch along (x, y, z) = (0.00, 1.00, 0.00), against +0.13 for one across that. Of the +0.14, −0.55 comes from the electrons with the atoms held, and +0.69 from the atoms' shifts. The harvesting figure e₃₁,f²/ε is up to 0.2 GPa, with the normal along (x, y, z) = (−0.99, 0.00, 0.11), where the film's relative permittivity is 9.9.", "In size, the largest longitudinal d is 3.9 pC/N, along (x, y, z) = (−0.99, 0.00, 0.11). The largest voltage coefficient g of a plate with electrodes on its faces, which is d over the free crystal's permittivity, both along its normal, is 43.7 mV m/N, along (x, y, z) = (−0.99, 0.00, 0.12). The largest shear coefficient of any cut is 5.7 pC/N in size, with the field along (x, y, z) = (0.89, 0.00, 0.45), and the shear in a plane that contains the field. The hydrostatic coefficient, which is the polarisation that an equal pressure on all sides gives, is 0.3 pC/N in size.", "The electrons' and the atoms' parts largely cancel, so e and the figures that follow from it are rough."]}, "run_times": {"this_property": ["r²SCAN+rVV10 finite-difference Γ-point phonons with their ground state (6 atoms, 135 k-points): 86 s on 16 vCPUs (AMD EPYC).", "r²SCAN DFPT permittivity and Born charges with their ground state (6 atoms, 135 k-points, further k-points of its own for the field's response): 39 s on 16 vCPUs (AMD EPYC).", "r²SCAN+rVV10 single point with Berry-phase polarisation, 9 runs (6 atoms, 700 k-points): 48 to 92 s each on 16 vCPUs (AMD EPYC), summing to 10 min.", "Together these used 3.3 vCPU-hours."]}}